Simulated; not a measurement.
{"formula": "AuCrSnS3", "space_group": "Cmcm", "property": "a calculation that gave no result", "of": {"calculation": "magnetocrystalline anisotropy", "settings": {"functional": "r2SCAN", "self-consistent": false}}, "method": {"name": "magnetocrystalline anisotropy, for the crystal as relaxed in r²SCAN", "program": "dft"}, "notes": ["The remaining notes are on the crystal's structure and ground state.", "r²SCAN can choose the wrong magnetic order, or give one to a crystal that really has none."], "caution": "The crystal's structure or ground state is in some doubt; see the notes after the results.", "structure": {"cell": {"a": 3.634, "b": 14.155, "c": 9.679}, "sites": [["Au", "4c", 0, 0.3336, 0.25], ["Cr", "4a", 0, 0, 0], ["Sn", "4c", 0, 0.6766, 0.25], ["S", "4c", 0, 0.043, 0.25], ["S", "8f", 0, 0.3865, 0.02]], "relaxed_in": "r²SCAN", "starting_structure": "a calculated one from the Open Quantum Materials Database"}, "ground_state": {"method": "r²SCAN", "program": "dft", "energy_above_hull_meV_per_atom": 78, "magnetic_order": "antiferromagnetic"}, "notes_on_the_results": {"notes": ["The anisotropy is not settled, since spin–orbit coupling cants the spins or mixes the levels too strongly for second variation to hold. Second variation gives K = 1.38 MJ/m³, which isn't given as a value. Spin–orbit coupling is added to the collinear state by second variation. In r²SCAN the spin moments within atomic spheres are Cr ±2.78, S2 ±0.05 μB. Without spin–orbit coupling, and on a rough k-mesh, the gap is about 0.6 eV. The finest k-mesh has 864 points, with 265 empty bands and a smearing of 0.05 eV.", "The remaining notes are on the crystal's structure and ground state.", "Without a U, the gap in r²SCAN of a compound with moments on an open d shell can be several times too narrow."]}, "run_times": {"this_calculation": ["r²SCAN single point with force-theorem magnetic anisotropy, 3 runs (24 atoms, 32 k-points, spin-polarised): from 81 s to 11 min (864-point k-mesh for the non-self-consistent bands) on 16 vCPUs (AMD EPYC), summing to 17 min.", "pymatgen, Ewald sums of magnetic dipoles: 1 s on 4 vCPUs (AMD EPYC).", "Together these used 4.6 vCPU-hours."]}}